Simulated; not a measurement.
{"formula": "Mg3ScS4", "space_group": "Cmmm", "property": "relaxed structure and formation energy", "method": {"name": "r²SCAN", "program": "dft", "known_error": "On compounds other than oxides and halides in our tests, it missed measured formation enthalpies by 0.06 eV per atom and volumes by 1.6% on average. Its competing phases and elements may have used any of our builds. Put on one zero, their energies agreed within 0.13 meV per atom in nine of ten, but about one magnetic run in fifty ended in another state."}, "notes": ["A learned potential took the relaxation's first steps, and DFT finished it. No distortion of lower symmetry was looked for, except any that an order of spins or orbitals brings, so the crystal may be unstable against one.", "The hull is built from a list of measured and predicted phases of these elements, in the same method. Most of those were relaxed by a learned potential and then loosely by DFT, which in a few left the potential's cell as it was.", "In our tests the cohesive energies of 22 transition metals missed by 0.4 eV per atom on average, and a compound carries its elements' errors in proportion.", "The states at the Fermi level are averaged over about 0.1 eV.", "A label such as Mg1 counts that element's sites, in the structure's order.", "The formation energy is relative to hcp Mg, hcp Sc (ferromagnetic in r²SCAN, unlike the real metal; the moments lower that metal by about 40 meV per Sc atom) and orthorhombic S₈.", "Our list of phases has no other structure of this formula, so none was compared."], "caution": "Some of these results are doubtful; see the notes after them.", "structure": {"cell": {"a": 7.451, "b": 10.471, "c": 7.304}, "sites": [["Mg", "4e", 0.25, 0.25, 0], ["Mg", "4f", 0.25, 0.25, 0.5], ["Mg", "4k", 0, 0, 0.2536], ["Sc", "4l", 0, 0.5, 0.236], ["S", "4g", 0.2396, 0, 0], ["S", "4h", 0.2479, 0, 0.5], ["S", "8n", 0, 0.2486, 0.2496]], "relaxed_in": "r²SCAN", "before_relaxation": {"source": "a calculated one from the Alexandria database", "space_group": "Cmmm", "cell": {"a": 7.469, "b": 10.518, "c": 3.659}, "sites": [["Mg", "2a", 0, 0, 0], ["Mg", "4f", 0.25, 0.25, 0.5], ["Sc", "2b", 0.5, 0, 0], ["S", "4h", 0.2455, 0, 0.5], ["S", "4i", 0, 0.2488, 0]]}}, "values": {"formation_energy_eV_per_atom": -1.704, "energy_above_hull_meV_per_atom": 84, "cohesive_energy_eV_per_atom": 4.33, "band_gap_eV": 0.0, "states_at_fermi_level_per_eV_per_atom": 0.21, "unenhanced_sommerfeld_coefficient_mJ_per_K2_per_mol_of_atoms": 0.5, "density_g_per_cm3": 2.87, "volume_Å3_per_atom": 17.81, "magnetic_order": "antiferromagnetic", "kind_of_order_is_decided_in_this_method": true, "net_moment_μB_per_formula_unit": 0.0, "dimensions_of_bonding": 3, "is_polar": false, "nearest_neighbours_Å": {"Mg–S": 2.57, "Sc–S": 2.6}, "neighbours": {"Mg1 and Mg2": "6 S at 2.61 to 2.62 Å [MgS₆ octahedron]", "Mg3": "6 S (2 at 2.57, 2 at 2.58 and 2 at 2.60 Å) [MgS₆ octahedron]", "Sc": "6 S (2 at 2.60, 2 at 2.63 and 2 at 2.69 Å) and 1 Sc at 3.45 Å [ScS₆ octahedron, angles 87 to 97°]", "S1 and S2": "4 Mg at 2.57 to 2.62 Å and 2 Sc at 2.60 to 2.69 Å", "S3": "5 Mg (1 at 2.60 and 4 at 2.61 Å) and 1 Sc at 2.63 Å"}, "shortest_distances_of_other_pairs_Å": {"Mg–Mg": 3.6, "Mg–Sc": 3.65}, "lowest_mixture_of_other_formulas": [{"formula": "MgS", "space_group": "Fm-3m", "share_of_atoms": 0.75, "formation_energy_eV_per_atom": -1.677, "structure_is_from": "the Materials Project"}, {"formula": "ScS", "space_group": "P6_3/mmc", "share_of_atoms": 0.25, "formation_energy_eV_per_atom": -2.123, "structure_is_by_analogy": true}], "energy_above_that_mixture_meV_per_atom": 84}, "notes_on_the_results": {"notes": ["The crystal's relaxation began in space group Cmmm with 8 atoms in the primitive cell, and didn't keep that symmetry.", "Through their 6 S, Mg1 and Mg2 each share edges with 8 Mg and 4 Sc, and corners with 6 Mg (Mg–S–Mg 177 to 179°). Through its 6 S, Mg3 shares edges with 10 Mg and 2 Sc, and corners with 6 Sc. Through its 6 S, Sc shares edges with 10 Mg and 2 Sc, and corners with 6 Mg.", "DFT often gives a metal weak moments that the real one lacks, so this one's may not be real.", "Against the structure on which the magnetic orders were first compared, the lowest one's relaxation shifts atoms by up to 0.10 Å.", "Its Fermi level lies about 1.0 eV above a gap of about 2.5 eV, with 4 electrons between them for every 32 atoms."]}, "run_times": {"relaxation_and_ground_state": ["The learned potential PET-MAD, first guess at the structure, which DFT may not use (8 atoms): 17 s on 4 vCPUs (AMD EPYC).", "r²SCAN single point, 6 runs (8 atoms): from 6 s (72 k-points, spin-polarised) to 23 s (256 k-points, spin-polarised, light settings) on 4 vCPUs, summing to 81 s.", "r²SCAN single point, 12 runs (spin-polarised): from 7 s (16 atoms, 120 k-points, light settings) to 89 s (32 atoms, 180 k-points) on 16 vCPUs, summing to 4.3 min.", "r²SCAN relaxation, 2 runs (spin-polarised): 27 s (8 atoms, 250 k-points, 5 steps) and 2.6 min (32 atoms, 72 k-points, 8 steps) on 16 vCPUs (Intel Xeon).", "r²SCAN single point with band energies (32 atoms, 180 k-points, bands at 90 k-points, spin-polarised): 97 s on 16 vCPUs (Intel Xeon).", "Together these used 2.5 vCPU-hours."]}}